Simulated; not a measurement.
{"formula": "Ta3Ir4Zn", "space_group": "P4/mmm", "property": "orbital make-up of the electronic states", "method": {"name": "r²SCAN, with Löwdin's projections of the states", "program": "our DFT code", "known_error": "In our tests on 61 crystals, our DFT code and VASP agreed within 0.05 eV on a centre and 1 point on a share nine times in ten, but another choice of orbitals often changes a share by 10 to 60% of itself, and typically moves a centre by 0.1 eV, or by 0.3 for an early metal's d and 0.7 for a metal's p."}, "notes": ["Our DFT code projects the states on free atoms' orbitals, made orthogonal by Löwdin's method, and our own script averages over energy, so counts and shares are approximate.", "A shell's centre is the mean energy of the middle 80% of its filled states, over all its element's atoms, and its marks are the means around their 10% and 90% points. Its count includes its share of the bonds, so a formally empty shell has one too.", "In our tests against measurement (in arXiv:1505.05245 and arXiv:2007.11150), r²SCAN put the d states of Zn and Cd 1.6 to 3.2 eV too high.", "Energies are from the Fermi level, and states are counted down to −12 eV, or −17 for Ta 5d and Zn 3d. A shell may have gaps between its marks, so its centre is a mean and needn't be a level. Weight in a distant band can pull a mark far out, and the centre too.", "Densities of states are of both spins, and are converged to about 5%, except beside narrow peaks and in dips. Those at the Fermi level are averaged over about 0.1 eV, so beside a steep edge they take in its tail.", "The rest of the states lies in shells that aren't named, such as most elements' outer s, or in no orbital, as between the atoms. Most metals' empty p shells aren't projected on, so their neighbours' counts and shares take in part of that weight.", "These states are calculated without spin–orbit coupling, which would split Ir 5d and Ta 5d."], "structure": {"cell": {"a": 2.901, "c": 14.571}, "sites": [["Ta", "1a", 0, 0, 0], ["Ta", "2g", 0, 0, 0.2619], ["Ir", "2h", 0.5, 0.5, 0.1298], ["Ir", "2h", 0.5, 0.5, 0.3849], ["Zn", "1b", 0, 0, 0.5]], "relaxed_in": "r²SCAN", "starting_structure": "a calculated one from the Alexandria database"}, "values": {"filled_shells": {"Ta 5d": {"electrons_per_atom": 3.9, "centre_eV": -3.09, "lower_mark_eV": -5.8, "upper_mark_eV": -0.4}, "Ir 5d": {"electrons_per_atom": 8.0, "centre_eV": -3.27, "lower_mark_eV": -5.6, "upper_mark_eV": -1.2}, "Zn 3d": {"electrons_per_atom": 10.0, "centre_eV": -7.12, "lower_mark_eV": -7.6, "upper_mark_eV": -5.8}}, "states_at_the_fermi_level_per_eV_per_atom": 0.73, "mean_states_per_eV_per_atom_in_ranges_from_the_fermi_level": {"−1.5 to 0 eV": 0.74, "−0.3 to 0 eV": 0.76, "0 to 0.3 eV": 0.62, "0 to 1.5 eV": 0.46}, "shares_at_the_fermi_level_percent": {"Ta 5d": 56, "Ir 5d": 32, "the rest": 12}, "states_at_the_fermi_level_per_eV_per_atom_of_its_element": {"Ta 5d": 1.08, "Ir 5d": 0.46, "Zn 3d": 0.016}}, "ground_state": {"method": "r²SCAN", "program": "our DFT code", "energy_above_hull_meV_per_atom": 66, "magnetic_order": "none"}, "notes_on_the_results": {"notes": ["Within 1.5 eV of the Fermi level the density of states, per eV and atom and averaged over about 0.1 eV, is highest (0.81) at the lower end of that range. Within 1.5 eV of the Fermi level it is lowest (0.33) at +1.05 eV."]}, "run_times": {"this_property": ["Our DFT code, r²SCAN single point with density of states (8 atoms, 432 k-points, 2,645-point k-mesh for the density of states): 15 s on 16 vCPUs (AMD EPYC)."]}}